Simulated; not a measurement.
{"formula": "ZrO2", "space_group": "P4_2/nmc", "property": "point defect", "of": {"defect": "interstitial Al"}, "method": {"name": "r²SCAN supercell at one k-point, searched from several starting structures in PBEsol, corrected for its size, and set against HSE06's band edges, with the energies of the states that are stable or nearly so from a larger supercell of 144 atoms", "program": "VASP 6.6.1, with our DFT code for the band edges and the permittivity, and pydefect 0.10.1 for the correction", "known_error": "This sort of defect wasn't checked systematically, but donors' levels deeper than 0.1 eV were 0.4 eV from measured ones on average, and anion vacancies' 0.6 eV; formation energies were 0.5 eV off for Schottky and Frenkel pairs, nearly all in halides, and a like calculation of neutral oxygen vacancies was 0.8 eV off; those tests had no larger supercell."}, "notes": ["Charges from +3 to +1 were calculated, in a supercell of 60 atoms whose images lie 9.6 Å apart. There, at one mean-value k-point, away from Γ, VASP relaxed nine defect structures with PBEsol, and then, with r²SCAN, the best at each charge that the defect held. A relaxation stops, often at its first step in the second functional, once it is predicted to gain under 4 meV more in the first or 8 meV in the second, and that gain is counted. One that runs out of steps may have up to 50 meV left. The size correction (after Kumagai and Oba) uses a static permittivity of 18 to 75 by axis.", "The remaining notes are on the crystal's structure and ground state.", "The gap in r²SCAN is typically 20 to 30% too narrow, by our tests."], "caution": "Some of these results are doubtful; see the notes after them.", "values": {"host_band_gap_eV": 5.71, "stable_charges": [3, 2, 1, 0], "further_charges_may_be_stable": true, "transition_levels": [{"charges": "+3/+2", "above_valence_band_eV": 4.86, "below_conduction_band_eV": 0.85, "kind": "electron localised at the defect"}, {"charges": "+2/+1", "above_valence_band_eV": 5.05, "below_conduction_band_eV": 0.65}, {"charges": "+1/0", "above_valence_band_eV": null, "below_conduction_band_eV": null}], "formation_energy_with_fermi_level_at_valence_band_top_eV": {"+3": -9.6, "+2": -4.74, "+1": 0.31, "0": null}, "formation_energy_with_fermi_level_in_mid_gap_eV": -1.04, "growth_for_these_energies": {"favours_the_defect": "most", "chemical_potentials_from_elements_at_0_K_eV": {"Al": -0.51}, "in_equilibrium_with": ["solid Al₂O₃ from the Materials Project", "solid ZrAl₂ from the Materials Project"]}, "unpaired_electrons": {"+3": 0, "+2": 1, "+1": 0}, "capture_of_a_carrier": {"charge_before": 2, "captures": "hole", "zero_phonon_line_eV": 4.86, "relaxation_energy_eV": 1.02, "mean_phonon_energy_meV": 71, "huang_rhys_factor": 14.3, "classical_barrier_to_nonradiative_capture_eV": 3.61, "emission_peak_if_radiative_eV": 3.84, "emission_width_at_300_K_eV": 0.68}}, "structure": {"origin_choice": 2, "cell": {"a": 3.601, "c": 5.228}, "sites": [["Zr", "2a", 0.75, 0.25, 0.75], ["O", "4d", 0.25, 0.25, 0.0532]], "relaxed_in": "r²SCAN", "starting_structure": "a calculated one from the Materials Project"}, "ground_state": {"method": "r²SCAN", "program": "our DFT code", "energy_above_hull_meV_per_atom": 27, "magnetic_order": "none"}, "notes_on_the_results": {"notes": ["Aligned by the mean electrostatic potential, HSE06's valence-band top lies 0.73 eV below r²SCAN's, and its conduction-band bottom 0.39 eV above r²SCAN's, whose gap is 4.59 eV with the supercell's settings. Unless it is said below, a deep level stays put while those edges move, so its depth changes by that edge's shift.", "With r²SCAN, VASP also relaxed the states that are stable or nearly so in a larger supercell, of 144 atoms whose images lie 12.7 Å apart, and corrected them likewise. That changed their energies by −0.16 eV at +3, −0.15 eV at +2 with the electron trapped and −0.18 eV at +1. The results include those changes, while the structures, the relaxation that follows a capture and any other state's energy are the first cell's. Counting from the valence-band top, the first cell alone gave (+3/+2) at 4.84 eV; (+2/+1) unsettled at 5.08 eV; (+1/0) not settled. A still larger cell might move the formation energy by up to as much again, either way.", "At the level (+3/+2) the electron is localised on a single Zr (one with 8 O neighbours). Its energy is taken from the orbital that it fills, in the distorted cell with that orbital empty, since r²SCAN would spread it out, and moves with the conduction-band bottom from r²SCAN to HSE06. The level (+1/0) isn't settled: at a charge of 0, its electron might trap itself in so polar a crystal, and no distortion that would trap it was calculated. It isn't known whether the defect can turn negative.", "At a charge of +3, it has 6 O at 1.85 to 1.97 Å. At a charge of +1, it has 6 O at 1.80 to 2.00 Å. At a charge of +2 the defect has the localised electron. 69% of its orbital is on one Zr. The Zr's 8 bonds to O, of 1.99 to 2.97 Å, change by between −0.09 and +0.11 Å.", "From its element at 0 K, whatever else that would form, it costs 0.51 eV less.", "At a charge of +2 the defect can capture a hole from the valence-band top, which frees 4.86 eV. The atoms then move, by 2.1 amu^½ Å in mass-weighted distance, and give 1.02 eV to phonons, so the emission peaks at 3.84 eV. Of that relaxation, 0.39 eV is the correction for the cell's size, mostly for the ions' polarisation beyond it. The motion and its forces are only those within the cell. By the forces that set off that motion, the phonons' mean energy is 71 meV, and so the Huang–Rhys factor is 14. That makes the band 0.63 eV wide at half its height in the cold, and 0.68 eV at 300 K. The two states' parabolas cross 3.6 eV up, which is the classical barrier to capture without light. Any error in HSE06's gap passes into these energies. Stiff modes rule the phonons' mean energy, so the Huang–Rhys factor is a lower bound. The hole is taken from its band's edge, though by this method it first traps itself in this crystal, by 0.48 eV, which would lower the zero-phonon line by as much. In our tests in GaN, this method's emission peaks were 0.15 to 0.9 eV too low.", "These further numbers aren't settled. With a calculated band mass of 0.84 free-electron masses, a hydrogen-like model would bind the electron at a charge of 0 by under 0.01 eV.", "These numbers aren't settled, and are only for information. With the Fermi level at the valence-band top, the formation energy came out at 6.01 eV or less at a charge of 0. A bound isn't a run's energy, but that of the next charge with a weakly bound carrier added.", "O₂ is taken as no richer than at 1000 K and 1 bar, and all else is at 0 K. With the Fermi level less than 3.20 eV above the valence-band top its energy is below zero, so it would form until it had pushed the Fermi level back.", "The charge +2 is stable by only 0.10 eV, which is within this method's error, so it may not be stable at all. Only its likeliest places were calculated, so a lower one may have been missed. Only the nearest neighbours are listed, so longer bonds may be left out. HSE06 often makes so wide a gap too narrow, by a few tenths of an eV or, in the widest, by over 2 eV, so levels may lie further from one edge or both than is given, and one just inside the true gap may be missed. The edges' error also passes into the formation energies of charged states, and of those with a shallow or localised carrier.", "The functionals r²SCAN, HSE06 and DD-RSH-CAM agree that this defect can turn positive (a donor level), but not on its charges: in r²SCAN it is stable at a charge of +3, +2, +1 and 0; in HSE06 and DD-RSH-CAM at +3, +1 and 0. A level counts here however deep it is, and needn't dope the crystal. Further charges may be stable in each. The one level that can be compared is (+3/+1): HSE06 and DD-RSH-CAM put it 87% and 84% of the way up their gaps, and differ by 3% of the gap. Levels that aren't settled in r²SCAN, HSE06 or DD-RSH-CAM are left out of this comparison, and the functionals may differ more on those. These results aren't independent: each hybrid starts from r²SCAN's structures and spins and tries no other charge, and r²SCAN takes HSE06's band edges.", "Across a series of dopants between the atoms in this crystal, r²SCAN, HSE06 and DD-RSH-CAM mostly agree on the trend of the levels that all three give as values. Among 11 dopants, 33 pairs of those levels have the same charges and lie at least 5% of the gap apart in some functional, and all three put 28 of these pairs in the same order. That leaves out any level that one of them doesn't settle, on which they may agree less. On whether a dopant can turn positive, negative, both or neither anywhere in the gap, they agree for 10 of the 11 whose stable charges all three give.", "The remaining notes are on the crystal's structure and ground state.", "The crystal lies 27 meV per atom above another structure of this formula, a measured one (COD 2300296) in space group P2_1/c."]}, "run_times": {"this_property": ["Our DFT code, r²SCAN single point (6 atoms, 150 k-points): 6 s on 4 vCPUs (Intel Xeon).", "Our DFT code, HSE06 single point with band energies (6 atoms, 72 k-points, bands at 4 k-points): 11 s on 16 vCPUs (AMD EPYC).", "Our DFT code, r²SCAN single point with band energies (6 atoms, 256 k-points, bands at 4 k-points): 9 s on 4 vCPUs (Intel Xeon).", "Our DFT code, r²SCAN DFPT Γ-point phonons, permittivity and Born charges with their ground state (6 atoms, 150 k-points, further k-points of its own for the field's response): 19 s on 4 vCPUs (AMD EPYC).", "pydefect, finite-size charge corrections, 20 runs: 2 to 4 s each on 4 vCPUs, summing to 57 s.", "Its runs, timed or not, include those on the perfect crystal, and any on an element, but not those behind its hull of competing phases."]}}